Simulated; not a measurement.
{"step": "a step that breaks Si159–O239 and H268–H269 and forms Si159–H268, Si187–O234 and O239–H269, which the search gave in place of Hf–O + H₂ → Hf–H + H–O", "site": "one of the stack's own Hf–O bonds", "place": "0.1 Å into the monoclinic HfO₂ from interface 2, monoclinic HfO₂(001) over amorphous SiO₂", "stack": "monoclinic HfO₂(001) on amorphous SiO₂", "model": "The clean cell has 267 atoms and is 11.5 × 11.6 Å in the plane. It repeats 13 Å of monoclinic HfO₂ and 14 Å of amorphous SiO₂, with no vacuum. The periodic stack has 13 Å of monoclinic HfO₂(001), at its own lattice, and 14 Å of amorphous SiO₂, with two abrupt interfaces and no hydrogen. The glass was melted and quenched between the crystal's faces, with springs to keep the crystal whole, on the learned potential NEP89, and then annealed on the learned potential PET-MAD, while a restraint kept the layers from polarising along the normal. This one was chosen from 8 that r²SCAN relaxed, by their energies, gaps, built-in fields and odd coordinations. r²SCAN aged it by keeping whichever of 377 local disturbances lowered it, and relaxed its atoms and its period. It is one model of many possible local structures.", "method": "Plane-wave PAW DFT in our DFT code, with waves that fade out about a cutoff of 510 eV and end at 561, the one k-point (¼, ¼, ¼) and 0.01 eV of Gaussian smearing. A model of springs sketched routes for this step, with its possible partners and the sides from which they meet. PET-MAD and another learned potential followed those, and proposed 4 routes. The meta-GGA r²SCAN took a single point at each one's top, and relaxed the ends of each, with all atoms free in a fixed lattice. It ran a climbing-image nudged elastic band of five inner images on 1 of them. The screened hybrid HSE06 then relaxed that route's ends and band again. The values in the double range-separated hybrid HISS are single points on HSE06's structures. The values in r²SCAN+rVV10 and the GGA RPBE are single points on r²SCAN's structures. The periodic images of each stage's fitted dipole are removed by this study's own model of layered dielectrics. Every functional's start, top and end were solved with a search for lower electronic states. This is one step at one site of one model, and another mechanism can be lower. The energies have no vibrations, tunnelling or temperature.", "known_errors": "Against 10 measured activation energies of H₂'s reaction with dangling bonds and of the H's loss, with zero-point terms, HSE06 was 0.35 eV off on average (16% of their size). That missed our marks, but beat predicting no change between like cases. The others' mean misses were: HISS 0.36 eV (17%), r²SCAN 0.39 eV (18%). At the Si and Ge of a channel, its barriers counted from H₂ in the gas were on average 0.33 eV too low (21%), and its energies to free an H atom 0.48 eV too high (18%). Some of the measured barriers count from H₂ dissolved in the oxide, which could move that first error by 0.1 eV (6%) either way. Those are all in Si, SiGe, SiC or SiO₂, and no other material's, passivant's or step's energy was checked. In 162 cases drawn at random, a wider search from another seed found a top over 0.1 eV lower in r²SCAN for 11, by up to 1.05 eV (65% of its barrier). In 124 cases, VASP's r²SCAN barrier on the same structures differed by 0.01 eV on average (0.9%).", "notes": ["The path was begun for the named step, so a more direct one between these ends can be much lower.", "In HSE06 and r²SCAN the step between the relaxed ends differs from its name, as Si159–O239 also breaks, Si159–H268 also forms and Si187–O234 also forms.", "In HSE06 and r²SCAN no part of the molecule ends on the bond's own Hf5."], "conventions": "The reaction energy is the end's less the start's. Each is this route's own local minimum, with the reactants or the products side by side, and their lowest form can lie well under it. Atoms keep their numbers in the clean stack, but for added ones and the site's own H, which follow those, and z runs across the layers. Each near atom is given in one periodic image, so a bond may cross the cell's edge. An IAO charge is an atom's charge in our DFT code's intrinsic atomic orbitals.", "bonds_in_HSE06": {"broken": ["Si159–O239", "H268–H269"], "formed": ["Si159–H268", "Si187–O234", "O239–H269"]}, "barrier_eV": {"HSE06": 2.18, "HISS": 2.28, "r²SCAN": 2.2, "r²SCAN+rVV10": 2.19, "RPBE": 2.24}, "reverse_barrier_eV": {"HSE06": 0.9, "HISS": 0.94, "r²SCAN": 0.8, "r²SCAN+rVV10": 0.79, "RPBE": 0.85}, "reaction_energy_eV": {"HSE06": 1.28, "HISS": 1.33, "r²SCAN": 1.4, "r²SCAN+rVV10": 1.4, "RPBE": 1.39}, "eV over the neutral site alone and H₂ in the gas": {"start": {"HSE06": 0.05, "HISS": 0.03, "r²SCAN": 0.0, "r²SCAN+rVV10": -0.09, "RPBE": 0.19}, "top": {"HSE06": 2.23, "HISS": 2.31, "r²SCAN": 2.21, "r²SCAN+rVV10": 2.11, "RPBE": 2.42}, "end": {"HSE06": 1.33, "HISS": 1.36, "r²SCAN": 1.41, "r²SCAN+rVV10": 1.31, "RPBE": 1.58}}, "agreement_of_the_functionals": {"spread_of_the_barrier": "0.10 eV, or 5% of HSE06's barrier", "all_give_the_reaction_energy_one_sign": true}, "paths": {"HSE06": {"distance_along_it_angstrom": [0.0, 0.08, 1.31, 3.28, 5.27, 7.3, 8.42], "uncorrected_energy_eV": [0.0, 0.0, 0.04, 0.26, 0.56, 2.18, 1.28], "lengths_angstrom": {"Hf5–O239": [2.48, 2.48, 2.49, 2.47, 2.4, 2.18, 2.24], "Hf5–H268": [6.68, 6.68, 6.14, 5.12, 4.86, 4.06, 3.77], "Si159–O239": [1.66, 1.66, 1.66, 1.66, 1.68, 2.37, 2.79], "Si159–H268": [5.07, 5.07, 4.57, 3.14, 2.38, 1.69, 1.47], "Si187–O234": [2.57, 2.58, 2.58, 2.6, 2.58, 2.5, 1.99], "O239–H269": [4.53, 4.58, 3.82, 2.77, 2.23, 1.43, 0.97], "H268–H269": [0.74, 0.74, 0.74, 0.74, 0.74, 0.85, 1.42]}}, "r²SCAN": {"distance_along_it_angstrom": [0.0, 1.29, 2.5, 4.77, 7.27, 8.8, 9.92], "uncorrected_energy_eV": [0.0, 0.01, 0.05, 0.31, 0.74, 2.21, 1.4], "lengths_angstrom": {"Hf5–O239": [2.5, 2.5, 2.51, 2.45, 2.38, 2.19, 2.25], "Hf5–H268": [6.69, 5.92, 5.97, 4.63, 4.78, 4.07, 3.77], "Si159–O239": [1.66, 1.66, 1.66, 1.67, 1.7, 2.38, 2.8], "Si159–H268": [5.1, 4.27, 4.43, 2.92, 2.19, 1.69, 1.47], "Si187–O234": [2.59, 2.59, 2.6, 2.61, 2.62, 2.53, 2.02], "O239–H269": [4.51, 4.74, 3.65, 2.95, 2.13, 1.43, 0.97], "H268–H269": [0.74, 0.74, 0.74, 0.74, 0.74, 0.85, 1.41]}}}, "hydrogen's_vibrations_in_r²SCAN": {"moving_atoms_with_all_others_held": ["H268", "H269"], "harmonic_modes_per_cm": {"start": ["45i", 149, 187, 276, 328, 4422], "top": ["518i", 632, 984, 1258, 1585, 2861], "end": [455, 866, 903, 1173, 2237, 3450], "H₂ in the gas": [4437]}, "zero_point_energy_to_add_eV": {"barrier": {"H": 0.121, "D": 0.086}, "top_over_H₂_in_the_gas": {"H": 0.18, "D": 0.13}, "reverse_barrier": {"H": -0.109, "D": -0.077}, "reaction_energy": {"H": 0.231, "D": 0.163}}}, "rates": {"about": "Estimates as (kT/h) exp(−barrier/kT), with any zero-point term above, and with no entropy or tunnelling. They are for atoms that already lie as at that end, so the supply of a reactant isn't in them. A barrier under 0.15 eV has none, nor has a path with no top between its ends, or an end that is held or that lies over a dip. The isotope ratio is from the harmonic partition functions of the modes above. An error of 0.1 eV is a factor of 18 at 125 °C, and of 6 at 400 °C.", "forward at 125 °C": {"log10_per_second": {"HSE06": -16.2, "HISS": -17.5, "r²SCAN": -16.5, "r²SCAN+rVV10": -16.3, "RPBE": -17.0}, "spread_in_decades": 1.3, "rate_over_that_with_D_for_every_moving_H": 1.1}, "forward at 400 °C": {"log10_per_second": {"HSE06": -4.1, "HISS": -4.8, "r²SCAN": -4.2, "r²SCAN+rVV10": -4.2, "RPBE": -4.5}, "spread_in_decades": 0.7, "rate_over_that_with_D_for_every_moving_H": 1.5}, "reverse at 125 °C": {"log10_per_second": {"HSE06": 2.9, "HISS": 2.4, "r²SCAN": 4.2, "r²SCAN+rVV10": 4.3, "RPBE": 3.5}, "spread_in_decades": 1.9, "rate_over_that_with_D_for_every_moving_H": 2.9}, "reverse at 400 °C": {"log10_per_second": {"HSE06": 7.2, "HISS": 6.9, "r²SCAN": 8.0, "r²SCAN+rVV10": 8.0, "RPBE": 7.6}, "spread_in_decades": 1.1, "rate_over_that_with_D_for_every_moving_H": 2.0}}, "electrons_in_HSE06": {"gap of monoclinic HfO₂, eV": 5.68, "start": {"iao_charges": {"H268": 0.01, "H269": -0.01, "Hf5": 1.58, "O239": -0.89}}, "top": {"iao_charges": {"H268": -0.03, "H269": 0.19, "Hf5": 1.6, "O239": -0.9}}, "end": {"iao_charges": {"H268": -0.21, "H269": 0.4, "Hf5": 1.61, "O239": -0.79}}}, "ends_in_HSE06": {"start": [{"atom": "H268", "bonds_angstrom": {"H269": 0.743}}, {"atom": "H269", "bonds_angstrom": {"H268": 0.743}}, {"atom": "Hf5", "bonds_angstrom": {"O112": 2.035, "O128": 2.038, "O223": 2.115, "O212": 2.12, "O110": 2.138, "O251": 2.201, "O239": 2.484}}, {"atom": "O239", "bonds_angstrom": {"Si159": 1.659, "Si187": 1.663, "Hf5": 2.484}, "bond_angles_degrees": [88.2, 88.4, 159.1]}], "end": [{"atom": "H268", "bonds_angstrom": {"Si159": 1.468}}, {"atom": "H269", "bonds_angstrom": {"O239": 0.966}}, {"atom": "Hf5", "bonds_angstrom": {"O128": 2.049, "O112": 2.097, "O223": 2.122, "O212": 2.14, "O110": 2.171, "O251": 2.213, "O239": 2.238}}, {"atom": "O239", "bonds_angstrom": {"H269": 0.966, "Si187": 1.675, "Hf5": 2.238}, "bond_angles_degrees": [100.4, 119.8, 136.8]}]}, "near_atoms_in_HSE06_angstrom": {"start": {"H269": [1.44, 2.3, -2.8], "H268": [1.6, 2.97, -3.07], "O239": [0.44, 0.14, 1.06], "Si159": [-1.05, 0.68, 0.59], "O238": [-0.9, 2.05, -0.2], "O195": [0.9, -1.89, -1.61], "Si187": [2.08, 0.17, 1.36], "O214": [-2.01, -0.23, -0.29], "O223": [-1.66, 0.91, 2.11], "O200": [-1.5, -2.67, -0.67], "O216": [2.84, 0.51, -0.03], "Si169": [-2.47, -1.72, 0.18], "Si177": [-0.07, -3.16, -1.21], "Hf5": [0.09, 1.31, 3.22], "O252": [-2.3, -1.72, 1.8], "O190": [0.47, 0.04, -3.43], "O243": [2.64, -1.15, 2.09], "O262": [1.02, 3.77, -0.25], "O212": [2.09, 1.38, 2.52], "O251": [-0.17, 3.16, 2.06], "O128": [0.5, -0.61, 3.78], "Si162": [-0.32, 0.53, -4.78], "O110": [-1.33, 0.82, 4.74], "O234": [4.52, 0.91, 1.75], "O112": [0.22, 2.85, 4.55], "Hf15": [-0.48, -0.92, 5.65], "O132": [2.85, 4.91, -1.51], "O225": [3.28, 0.8, -4.94], "O198": [4.54, 3.29, -2.63], "O250": [-0.05, 4.23, -4.92]}, "top, those over 0.1 Å from the start": {"H269": [0.0, 0.0, 0.0], "H268": [-0.54, -0.05, -0.66], "O239": [0.63, 0.27, 1.25], "Si159": [-1.53, 0.81, 0.41], "O238": [-1.2, 2.2, -0.24], "Si187": [2.23, 0.23, 1.47], "O214": [-2.73, -0.04, -0.19], "O200": [-1.49, -2.27, -0.71], "O216": [2.96, 0.48, 0.03], "Si169": [-2.68, -1.65, 0.18], "Si177": [-0.13, -3.0, -1.19], "Hf5": [0.13, 1.28, 3.13], "O243": [2.76, -1.13, 2.19], "O262": [1.03, 3.55, -0.29], "O212": [2.24, 1.43, 2.63], "O234": [4.61, 0.93, 1.79]}, "end, those over 0.1 Å from the start": {"H269": [0.53, -0.14, 0.46], "H268": [-0.59, 0.07, -0.4], "O239": [0.88, 0.12, 1.32], "Si159": [-1.63, 0.82, 0.31], "O238": [-1.45, 2.32, -0.2], "O195": [0.91, -1.78, -1.58], "Si187": [2.53, 0.25, 1.54], "O214": [-2.94, -0.01, -0.13], "O223": [-1.6, 0.83, 1.97], "O200": [-1.54, -2.2, -0.7], "O216": [2.97, 0.44, -0.05], "Si169": [-2.75, -1.61, 0.19], "Si177": [-0.19, -2.94, -1.17], "Hf5": [0.14, 1.26, 3.1], "O252": [-2.43, -1.72, 1.78], "O243": [2.89, -1.15, 2.28], "O262": [0.96, 3.5, -0.33], "O212": [2.23, 1.45, 2.68], "O234": [4.4, 0.89, 1.75], "O198": [4.49, 3.21, -2.68]}}, "run_times": ["r²SCAN relaxation in our DFT code (267 atoms): 128 s on 16 vCPUs (AMD EPYC).", "r²SCAN single point with a search for lower states in our DFT code, 4 runs (267 to 269 atoms): 174 to 541 s each on 32 vCPUs (AMD EPYC, Intel Xeon).", "sketches of the reaction's routes from a model of springs: 4 s on 2 vCPUs (AMD EPYC).", "searches for saddles and their ends with a learned potential, and not DFT (269 atoms): 149 s on one shared H100.", "r²SCAN single point in our DFT code, 4 runs (269 atoms): 91 to 135 s each on 16 vCPUs (AMD EPYC, AMD EPYC 9755, Intel Xeon 6975P-C).", "r²SCAN relaxation of a reaction's end in our DFT code, 8 runs (269 atoms): 219 to 800 s each on 16 vCPUs (AMD EPYC, AMD EPYC 9755, Intel Xeon).", "search of the reaction's routes with the learned potential PET-MAD (269 atoms): 905 s on 16 vCPUs (AMD EPYC).", "r²SCAN elastic band in our DFT code (269 atoms): 1,574 s on 32 vCPUs (Intel Xeon).", "HSE06 relaxation in our DFT code (267 atoms): 445 s on 32 vCPUs (AMD EPYC).", "HSE06 single point with a search for lower states in our DFT code (267 atoms): 61 s on one H200.", "HSE06 relaxation of a reaction's end in our DFT code, 2 runs (269 atoms): 734 to 1,041 s each on 32 vCPUs (Intel Xeon).", "HSE06 elastic band in our DFT code (269 atoms): 200 s on one H100.", "HSE06 single point with a search for lower states in our DFT code, 3 runs (269 atoms): 1,627 to 2,803 s each on 32 vCPUs (AMD EPYC, Intel Xeon).", "HISS single point with a search for lower states in our DFT code, 3 runs (269 atoms): 1,537 to 3,750 s each on 32 vCPUs (AMD EPYC, Intel Xeon).", "HISS single point with a search for lower states in our DFT code (267 atoms): 89 s on one H200.", "RPBE single point with a search for lower states in our DFT code, 4 runs (267 to 269 atoms): 89 to 158 s each on 32 vCPUs (AMD EPYC).", "r²SCAN+rVV10 single point with a search for lower states in our DFT code, 4 runs (267 to 269 atoms): 134 to 321 s each on 32 vCPUs (AMD EPYC, Intel Xeon).", "r²SCAN displacements of hydrogen in our DFT code, 3 runs (269 atoms): 783 to 1,238 s each on 16 vCPUs (Intel Xeon)."]}